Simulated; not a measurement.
{"formula": "V5W3O20", "space_group": "P-1", "property": "relaxed structure and formation energy", "method": {"name": "r²SCAN+U (U = 1 eV on V and 3 eV on W)", "program": "dft", "known_error": "On oxides and halides with a U in our tests, it missed measured formation enthalpies by 0.03 eV per atom and volumes by 1% on average. Its competing phases and elements may have used any of our builds. Put on one zero, their energies agreed within 0.13 meV per atom in nine of ten, but about one magnetic run in fifty ended in another state."}, "notes": ["A learned potential took the relaxation's first steps, and DFT finished it. No distortion of lower symmetry was looked for, except any that an order of spins or orbitals brings, so the crystal may be unstable against one.", "The values with spin–orbit coupling rest on a further run, with no atom moved and the spins started along c. All the others leave it out.", "The hull is built from a list of measured and predicted phases of these elements, in the same method. Most of those were relaxed by a learned potential and then loosely by DFT, which in a few left the potential's cell as it was.", "The energies of the metals with a U, and of O₂, F₂ and Cl₂, each have a shift that is fitted to measured formation enthalpies.", "A label such as V1 counts that element's sites, in the structure's order.", "The formation energy is relative to V's fitted energy, W's fitted energy and O₂'s fitted energy.", "The formation energy isn't corrected for spin–orbit coupling.", "In our tests on six oxides and oxyhalides of Ti or V with one d electron, the gap in r²SCAN with a U was 0.1 to 0.7 eV too narrow in three, but about 0.8 too wide in the three whose measured gaps are only 0.1 to 0.2 eV.", "r²SCAN+U can choose the wrong magnetic order, or give one to a crystal that really has none.", "A U can give moments to a compound with one d electron that really has none, as it does the metal SrVO₃, and VO₂, whose ions really pair."], "caution": "Some of these results are doubtful; see the notes after them.", "structure": {"cell": {"a": 7.424, "b": 7.872, "c": 12.699, "alpha": 90.66, "beta": 107.17, "gamma": 90.1}, "sites": [["V", "2i", 0.1715, 0.2026, 0.3428], ["V", "2i", 0.1717, 0.1973, 0.8451], ["V", "2i", 0.1741, 0.7077, 0.3483], ["V", "2i", 0.1787, 0.7047, 0.8389], ["V", "2i", 0.3216, 0.7917, 0.6405], ["W", "2i", 0.3173, 0.787, 0.1406], ["W", "2i", 0.3216, 0.2839, 0.6432], ["W", "2i", 0.3201, 0.2884, 0.145], ["O", "2i", 0.0885, 0.2547, 0.1811], ["O", "2i", 0.097, 0.7489, 0.1829], ["O", "2i", 0.0986, 0.2448, 0.6842], ["O", "2i", 0.1027, 0.7476, 0.687], ["O", "2i", 0.1764, 0.5032, 0.8454], ["O", "2i", 0.1717, 0.9993, 0.3469], ["O", "2i", 0.1747, 0.9951, 0.8531], ["O", "2i", 0.1773, 0.5042, 0.3522], ["O", "2i", 0.2377, 0.7478, 0.9952], ["O", "2i", 0.2402, 0.2576, -0.0006], ["O", "2i", 0.2502, 0.2501, 0.4994], ["O", "2i", 0.2533, 0.7577, 0.505], ["O", "2i", 0.3175, 0.0092, 0.143], ["O", "2i", 0.3252, -0.0008, 0.6532], ["O", "2i", 0.3243, 0.5104, 0.1501], ["O", "2i", 0.3279, 0.5033, 0.6517], ["O", "2i", 0.413, 0.757, 0.3154], ["O", "2i", 0.4161, 0.7466, 0.8331], ["O", "2i", 0.4188, 0.247, 0.8229], ["O", "2i", 0.4151, 0.2466, 0.3113]], "relaxed_in": "r²SCAN+U (U = 1 eV on V and 3 eV on W)", "before_relaxation": {"source": "a calculated one from the Materials Project", "space_group": "P-1", "cell": {"a": 7.62, "b": 7.827, "c": 12.983, "alpha": 90.37, "beta": 107.02, "gamma": 90.09}, "sites": [["V", "2i", 0.1725, 0.2052, 0.3442], ["V", "2i", 0.1717, 0.2046, 0.8452], ["V", "2i", 0.1737, 0.7097, 0.3479], ["V", "2i", 0.1759, 0.715, 0.8399], ["V", "2i", 0.3208, 0.7884, 0.6412], ["W", "2i", 0.3197, 0.774, 0.1429], ["W", "2i", 0.3209, 0.2808, 0.6439], ["W", "2i", 0.3243, 0.2752, 0.147], ["O", "2i", 0.0908, 0.2523, 0.1817], ["O", "2i", 0.0957, 0.7463, 0.1817], ["O", "2i", 0.0973, 0.2491, 0.6843], ["O", "2i", 0.1019, 0.7527, 0.6882], ["O", "2i", 0.1728, 0.5053, 0.8465], ["O", "2i", 0.1725, 0.9924, 0.3486], ["O", "2i", 0.1737, 0.9937, 0.8515], ["O", "2i", 0.1761, 0.4974, 0.3521], ["O", "2i", 0.243, 0.7503, 0.9958], ["O", "2i", 0.2464, 0.2553, 0.0006], ["O", "2i", 0.2495, 0.2513, 0.4997], ["O", "2i", 0.2533, 0.7572, 0.5062], ["O", "2i", 0.3223, 0.0072, 0.1464], ["O", "2i", 0.3259, 0.0052, 0.6522], ["O", "2i", 0.3271, 0.509, 0.1507], ["O", "2i", 0.327, 0.5088, 0.6506], ["O", "2i", 0.4114, 0.7522, 0.3144], ["O", "2i", 0.4124, 0.7483, 0.8287], ["O", "2i", 0.4146, 0.2507, 0.8205], ["O", "2i", 0.4156, 0.2435, 0.3124]]}}, "values": {"formation_energy_eV_per_atom": -2.285, "energy_above_hull_meV_per_atom": 25, "band_gap_eV": 0.68, "gap_is_direct": true, "least_direct_gap_eV": 0.68, "density_g_per_cm3": 5.27, "volume_Å3_per_atom": 12.66, "magnetic_order": "ferromagnetic", "kind_of_order_is_decided_in_this_method": false, "net_moment_μB_per_formula_unit": 3.0, "band_gap_with_spin_orbit_eV": 0.68, "dimensions_of_bonding": 3, "is_polar": false, "nearest_neighbours_Å": {"V–O": 1.59, "W–O": 1.73}, "neighbours": {"V1, V2 and V3": "6 O (1 at 1.60, 4 at 1.93 to 2.04 and 1 at 2.30 to 2.41 Å) [VO₆ octahedron, uneven bonds, angles 75 to 105°]", "V4": "6 O (1 at 1.59, 4 at 1.82 to 1.95 and 1 at 2.29 Å) [VO₆ octahedron, uneven bonds, angles 76 to 104°]", "V5": "6 O (2 at 1.64 to 1.66, 2 at 1.89 to 1.92 and 2 at 2.28 to 2.37 Å, the nearest two 104° apart) [VO₆ octahedron, uneven bonds, angles 71 to 106°]", "W1 and W2": "6 O (4 at 1.73 to 1.91 and 2 at 2.14 to 2.25 Å) [WO₆ octahedron, uneven bonds, angles 72 to 104°]", "W3": "6 O at 1.75 to 2.20 Å [WO₆ octahedron, uneven bonds, angles 78 to 101°]", "O1, O2 and O3": "1 W at 1.89 to 1.92 Å and 2 V at 1.95 to 2.04 Å", "O4": "3 V (1 at 1.88, 1 at 1.92 and 1 at 2.00 Å)", "O5, O6, O7 and O8": "2 V (1 at 1.59 to 1.60 and 1 at 2.29 to 2.41 Å) (172 to 178° apart)", "O9, O10 and O11": "1 W at 1.76 to 1.79 Å and 1 V at 1.93 Å (W–O–V 173 to 178°)", "O12": "2 V at 1.66 and 1.94 Å (178° apart)", "O13 and O15": "2 W (1 at 1.75 and 1 at 2.18 to 2.20 Å) (175 to 179° apart)", "O14": "1 V at 1.64 Å and 1 W at 2.25 Å (V–O–W 171°)", "O16": "1 W at 1.73 Å and 1 V at 2.28 Å (W–O–V 173°)", "O17": "2 W at 1.91 and 2.14 Å and 1 V at 1.98 Å", "O18": "2 V at 1.82 and 2.37 Å and 1 W at 1.92 Å", "O19": "2 W at 1.90 and 2.20 Å and 1 V at 1.98 Å", "O20": "2 V at 1.89 and 1.99 Å and 1 W at 2.05 Å"}, "shortest_distances_of_other_pairs_Å": {"V–V": 3.02, "V–W": 3.11, "W–W": 3.28}, "lowest_mixture_of_other_formulas": [{"formula": "V6O13", "space_group": "C2/m", "share_of_atoms": 0.452, "formation_energy_eV_per_atom": -2.405, "structure_is_from": "the Materials Project"}, {"formula": "WO3", "space_group": "Pbcn", "share_of_atoms": 0.429, "formation_energy_eV_per_atom": -2.2, "structure_is_from": "the Materials Project"}, {"formula": "V3O7", "space_group": "C2/c", "share_of_atoms": 0.119, "formation_energy_eV_per_atom": -2.347, "structure_is_from": "the Materials Project"}], "energy_above_that_mixture_meV_per_atom": 25}, "measured": ["Measured on W3V5O20 (monoclinic, R-Nb2O5 type, C2/m): density 5.21 g/cm³ (X-ray density)."], "notes_on_the_results": {"notes": ["Through its 6 O, each V shares edges with 1 to 2 V and 0 to 1 W, and corners with 2 to 4 V (V–O–V 144 to 178°) and 1 to 3 W. Through its 6 O, W1 shares edges with 1 V and 1 W, and corners with 3 V and 2 W (W–O–W 175 to 179°). Through its 6 O, W2 shares edges with 1 V and 1 W, and corners with 5 V. Through its 6 O, W3 shares edges with 2 V, and corners with 3 V and 2 W (W–O–W 175 to 179°).", "No other structure of this formula was found to lie lower.", "The magnetic order is undecided, since the lowest states are too close to rank with confidence.", "The gap depends on the order: in r²SCAN+U and on the same k-points, another state, with opposed spins and no net moment, has a gap that is 0.10 eV wider.", "Occupations of the d shells' natural orbitals, out of 1 for each spin, with U = 1 eV on V and 3 eV on W: V1, majority 0.95, 0.36, 0.30 × 2, 0.23 and minority 0.31, 0.23 × 3, 0.08; V2, majority 0.93, 0.36, 0.31, 0.30, 0.24 and minority 0.31, 0.24 × 2, 0.23, 0.08; V3, majority 0.93, 0.36, 0.31, 0.30, 0.23 and minority 0.32, 0.24, 0.23, 0.22, 0.08; V4, majority 0.39, 0.35, 0.33, 0.32, 0.22 and minority 0.38, 0.34, 0.32, 0.31, 0.18. Other sites are left out.", "The electrons with a U may settle in several states, and this is the lowest that a search found in this cell.", "The band gap is direct, at Γ. Both edges of the gap belong to the majority spin. The conduction bands are as low at the zone-boundary point k = (0.5, −0.5, 0), to within 0.01 eV. Here k is in the reciprocal axes of the conventional cell."]}, "run_times": {"relaxation_and_ground_state": ["The learned potential PET-OMat, first guess at the structure, which DFT may not use (56 atoms): 17 s on 4 vCPUs (AMD EPYC).", "r²SCAN+U single point, 58 runs: from 17 s (56 atoms, 12 k-points, spin-polarised, light settings) to 2.4 min (56 atoms, 60 k-points, spin-polarised) on 16 vCPUs, summing to 72 min.", "r²SCAN+U search for the lowest filling of the orbitals, 2 runs (56 atoms, 4 k-points, spin-polarised, light settings): 28 s to 6.2 min each on 16 vCPUs (AMD EPYC).", "r²SCAN+U relaxation, 3 runs (56 atoms): from 44 s (60 k-points, 2 steps) to 8.8 min (60 k-points, spin-polarised, 15 steps) on 16 vCPUs, summing to 11 min.", "r²SCAN+U single point with band energies, 3 runs (56 atoms, spin-polarised): from 51 s (24 k-points, bands at 18 k-points) to 3.2 min (60 k-points, bands at 130 k-points) on 16 vCPUs (AMD EPYC), summing to 5.2 min.", "r²SCAN+U+SOC single point with band energies (56 atoms, 24 k-points, bands at 18 k-points): 4.0 min on 16 vCPUs (Intel Xeon).", "Together these used 26 vCPU-hours."]}}